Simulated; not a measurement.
{"formula": "ScFe2", "space_group": "Fd-3m", "property": "orbital make-up of the electronic states", "method": {"name": "r²SCAN, with Löwdin's projections of the states", "program": "our DFT code", "known_error": "In our tests on 61 crystals, our DFT code and VASP agreed within 0.05 eV on a centre and 1 point on a share nine times in ten, but another choice of orbitals often changes a share by 10 to 60% of itself, and typically moves a centre by 0.1 eV, or by 0.3 for an early metal's d and 0.7 for a metal's p."}, "notes": ["Our DFT code projects the states on free atoms' orbitals, made orthogonal by Löwdin's method, and our own script averages over energy, so counts and shares are approximate.", "A shell's centre is the mean energy of the middle 80% of its filled states, over all its element's atoms, and its marks are the means around their 10% and 90% points. Its count includes its share of the bonds, so a formally empty shell has one too.", "Energies are from the Fermi level, and states are counted down to −12 eV, or −17 for Sc 3d. A shell may have gaps between its marks, so its centre is a mean and needn't be a level. Weight in a distant band can pull a mark far out, and the centre too.", "Densities of states are of both spins, and are converged to about 5%, except beside narrow peaks and in dips. Those at the Fermi level are averaged over about 0.1 eV, so beside a steep edge they take in its tail.", "The rest of the states lies in shells that aren't named, such as most elements' outer s, or in no orbital, as between the atoms. Most metals' empty p shells aren't projected on, so their neighbours' counts and shares take in part of that weight.", "The d shell of Sc is wide enough to take in part of the neighbours' states, so its weight in the filled states and at the Fermi level can be too high.", "The remaining notes are on the crystal's structure and ground state.", "r²SCAN can give a metal moments that are too large, or that the real one lacks, and can choose the wrong order."], "structure": {"origin_choice": 2, "cell": {"a": 7.04}, "sites": [["Sc", "8a", 0.125, 0.125, 0.125], ["Fe", "16d", 0.5, 0.5, 0.5]], "relaxed_in": "r²SCAN", "starting_structure": "a measured one from the Crystallography Open Database"}, "values": {"filled_shells": {"Sc 3d": {"electrons_per_atom": 2.0, "centre_eV": -1.39, "lower_mark_eV": -3.6, "upper_mark_eV": -0.2}, "Fe 3d": {"electrons_per_atom": 6.8, "centre_eV": -1.95, "lower_mark_eV": -3.6, "upper_mark_eV": -0.5}}, "states_at_the_fermi_level_per_eV_per_atom": 0.63, "mean_states_per_eV_per_atom_in_ranges_from_the_fermi_level": {"−1.5 to 0 eV": 1.5, "−0.3 to 0 eV": 1.37, "0 to 0.3 eV": 0.34, "0 to 1.5 eV": 0.48}, "shares_at_the_fermi_level_percent": {"Fe 3d": 54, "Sc 3d": 26, "the rest": 20}, "states_at_the_fermi_level_per_eV_per_atom_of_its_element": {"Sc 3d": 0.49, "Fe 3d": 0.5}}, "ground_state": {"method": "r²SCAN", "program": "our DFT code", "energy_above_hull_meV_per_atom": 0, "magnetic_order": "ferrimagnetic"}, "notes_on_the_results": {"notes": ["Within 1.5 eV of the Fermi level the density of states, per eV and atom and averaged over about 0.1 eV, is highest (2.60) at −0.50 eV. It stays above half of that from −0.97 to −0.12 eV. Within 1.5 eV of the Fermi level it is lowest (0.23) at +0.30 eV."]}, "run_times": {"this_property": ["Our DFT code, r²SCAN single point with density of states (6 atoms, 9×9×9 k-mesh, 16×16×16 k-mesh for the density of states, spin-polarised): 26 s on 4 vCPUs (AMD EPYC)."]}}